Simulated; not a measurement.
{"formula": "LaFeN2", "space_group": "P3_121", "property": "band gap and magnetic moments under pressure", "method": {"name": "r²SCAN, from cells of slightly less and more volume with the shape and atoms relaxed, at 0 K", "program": "dft", "known_error": "In our tests of r²SCAN on nine mostly stiff crystals without moments, the gap's dE/d ln V was on average 1.0 eV from the measured one and its dE/dP 7 meV per GPa, though a soft crystal's error per GPa can be many times that, and those tests say nothing of a magnet's slopes."}, "notes": ["The remaining notes are on the crystal's structure and ground state.", "r²SCAN can choose the wrong magnetic order, or give one to a crystal that really has none."], "caution": "The crystal's structure or ground state is in some doubt; see the notes after the results.", "values": {"gap_slope_with_pressure_meV_per_GPa": -14.7, "gap_slope_with_log_volume_eV": 2.0, "least_direct_gap_slope_with_log_volume_eV": 2.39, "log_moment_slope_with_log_volume": 0.64, "hydrostatic_bulk_modulus_GPa": 136}, "structure": {"cell": {"a": 5.628, "c": 6.458}, "sites": [["La", "3a", 0.3489, 0, "1/3"], ["Fe", "3b", 0.4182, 0, "5/6"], ["N", "6c", 0.1202, 0.6908, 0.9534]], "relaxed_in": "r²SCAN", "starting_structure": "a calculated one from the Alexandria database"}, "ground_state": {"method": "r²SCAN", "program": "dft", "energy_above_hull_meV_per_atom": 0, "band_gap_eV": 1.33, "magnetic_order": "antiferromagnetic"}, "notes_on_the_results": {"notes": ["With 2% less and more volume (steps of 0.02 in ln V), and the shape and atoms relaxed, in the same magnetic order, the pressure changes by +2.83 and −2.61 GPa, which is a bulk modulus of 136 GPa. Each 1% of volume changes a by 0.33% and c by 0.34%.", "The r²SCAN gap changes by −41 meV when squeezed and by +39 meV when stretched, so dE/d ln V is 2.00 eV and dE/dP is −14.7 meV per GPa.", "The least direct gap changes by −50 meV when squeezed and by +45 meV when stretched, so its dE/d ln V is 2.39 eV and its dE/dP is −17.6 meV per GPa.", "The integral of the spin density's size, which is 0.89 μB per atom, changes by −1.32% when squeezed and by +1.22% when stretched, so d ln m/d ln V is 0.64.", "The remaining notes are on the crystal's structure and ground state.", "Without a U, the gap in r²SCAN of a compound with moments on an open d shell can be several times too narrow."]}, "run_times": {"this_property": ["r²SCAN relaxation in a fixed cell, 5 runs (24 atoms, 144 k-points, spin-polarised): from 23 s (1 step) to 45 s (4 steps) on 16 vCPUs (AMD EPYC), summing to 2.8 min.", "r²SCAN single point with band energies, 3 runs (24 atoms, 144 k-points, spin-polarised): from 45 s (bands at 40 k-points) to 45 s (bands at 46 k-points) on 16 vCPUs (AMD EPYC), summing to 2.2 min.", "Together these used 80 vCPU-minutes."]}}